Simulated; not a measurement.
{"material": "amorphous ScYO₃ on monolayer WSe₂", "family": "amorphous insulators on monolayer channels", "design": {"channel": "WSe2", "host": "Sc", "guest": "Y", "share": 0.5, "nitrogen": 0}, "what": "one cell of amorphous ScYO₃", "formula": "Sc20Y20O60", "method": "Quenched from the melt with the learned potential PET-MAD, which also gave the vibrations, and relaxed with its cell in r²SCAN (our DFT code). The gap with vibrations is from one snapshot, so its difference from the gap at rest is noisy. A gap is at Γ. It passes over one filled level for every 20 anions, and up to as many empty ones that are spread over fewer than ten atoms. The optical permittivity is from r²SCAN in VASP.", "check_against_measurements": {"summary": "This method failed its check, against 20 barriers for holes by photoemission on MoS₂ and WS₂ of one or more layers. A change of insulator was 1.31 eV off (root mean square), where 0.5 was allowed and predicting no change gives 1.28. The values were 1.0 eV off, and the worst, one each of TiO₂ and ZnO, 2.5 eV. Three changes of channel on silica were 0.95 eV off, against 0.57. Six conduction edges by internal photoemission were from 0.4 eV too low to 1.4 eV too high. These figures are from before hydrogen was tethered to the anions in the melt. The channel's gap, which the barrier for electrons subtracts, is unchecked, as are the density, the permittivity and the bonds.", "properties": {}}, "caveats": ["By our own rule, a cell is partly crystallised if its cations' strongest Bragg peak is over half a perfect crystal's. Glassy ones have 0.15 to 0.4 of it, and some lie between.", "The hybrid's gaps of these glasses can miss those of real films by about 2 eV either way. Silica's is 9.9 eV against a measured 8.9 (Afanas'ev and Stesmans, 2000)."], "quench_ps": 13.8, "partly_crystallised": true, "density_g_cm3": 4.524, "optical_permittivity_zz": 4.069, "gap_ev": {"r2scan": 4.399, "hse06": 5.466, "dielectric_dependent_pbe0": 6.174, "dielectric_dependent_pbe0_with_vibrations": 5.952}, "cations": {"Sc": {"anions_around": 5.9, "median_bond_angstrom": 2.118}, "Y": {"anions_around": 6.45, "median_bond_angstrom": 2.302}}, "largest_force_left_ev_angstrom": 0.03, "structure_from_learned_potential": {"lattice_angstrom": [[11.024, 0.0, 0.0], [0.0, 11.024, 0.0], [0.0, 0.0, 11.024]], "sites_fractional": [["Y", 0.5254, 0.9994, 0.7531], ["Y", 0.4415, 0.4228, 0.7408], ["O", 0.0143, 0.2424, 0.0633], ["Sc", 0.1132, 0.1999, 0.2188], ["Sc", 0.3049, 0.4625, 0.1752], ["O", 0.6923, 0.884, 0.8095], ["Y", 0.7704, 0.8237, 0.999], ["Sc", 0.3122, 0.7803, 0.643], ["O", 0.58, 0.5803, 0.3646], ["O", 0.0876, 0.5986, 0.2505], ["Y", 0.4666, 0.7243, 0.2319], ["O", 0.8979, 0.1069, 0.5549], ["Y", 0.7643, 0.6641, 0.2689], ["Sc", 0.6652, 0.9543, 0.4234], ["O", 0.6398, 0.7693, 0.1471], ["O", 0.959, 0.3297, 0.2844], ["O", 0.9575, 0.528, 0.0071], ["Y", 0.8657, 0.3763, 0.1081], ["O", 0.9543, 0.8659, 0.9248], ["O", 0.2192, 0.5023, 0.0157], ["Sc", 0.5488, 0.2037, 0.5181], ["Sc", 0.4039, 0.2016, 0.2475], ["Y", 0.8508, 0.1981, 0.3798], ["O", 0.0577, 0.4066, 0.7904], ["O", 0.541, 0.0951, 0.3609], ["O", 0.4653, 0.3567, 0.162], ["O", 0.7823, 0.0217, 0.3048], ["O", 0.434, 0.5988, 0.0801], ["Sc", 0.3153, 0.6352, 0.9362], ["O", 0.5564, 0.3741, 0.9053], ["Y", 0.0536, 0.6742, 0.0803], ["O", 0.5212, 0.849, 0.3924], ["Sc", 0.7032, 0.2717, 0.8122], ["O", 0.9576, 0.8857, 0.6412], ["Sc", 0.8132, 0.9973, 0.6878], ["Sc", 0.1255, 0.5185, 0.6558], ["Y", 0.9872, 0.2433, 0.6836], ["Y", 0.4495, 0.2106, 0.9687], ["O", 0.0937, 0.6156, 0.5025], ["Sc", 0.6642, 0.0819, 0.1685], ["O", 0.4725, 0.5949, 0.8494], ["O", 0.8271, 0.3825, 0.6957], ["Y", 0.9589, 0.0708, 0.9643], ["Y", 0.156, 0.32, 0.9395], ["Sc", 0.2512, 0.0924, 0.749], ["Y", 0.2733, 0.9661, 0.07], ["O", 0.6568, 0.0369, 0.5892], ["O", 0.703, 0.497, 0.1606], ["O", 0.7435, 0.7895, 0.4305], ["O", 0.6018, 0.1336, 0.8701], ["O", 0.3661, 0.6913, 0.4932], ["O", 0.7255, 0.6252, 0.9164], ["O", 0.2004, 0.3571, 0.2987], ["O", 0.7171, 0.2494, 0.1969], ["O", 0.368, 0.0339, 0.8909], ["O", 0.4907, 0.8161, 0.6616], ["O", 0.8029, 0.3606, 0.9289], ["Y", 0.0732, 0.7978, 0.7916], ["Sc", 0.8914, 0.4999, 0.8387], ["O", 0.8973, 0.7736, 0.1599], ["O", 0.7947, 0.0118, 0.0659], ["Y", 0.6212, 0.6993, 0.7678], ["O", 0.3132, 0.8579, 0.2409], ["O", 0.1009, 0.1468, 0.8396], ["O", 0.5298, 0.5452, 0.5997], ["O", 0.5886, 0.3108, 0.6612], ["Y", 0.9107, 0.7123, 0.5364], ["Y", 0.2376, 0.2723, 0.4849], ["O", 0.2688, 0.1235, 0.3373], ["O", 0.084, 0.0036, 0.1216], ["O", 0.4051, 0.1035, 0.601], ["O", 0.6898, 0.3119, 0.4307], ["O", 0.8605, 0.5469, 0.4141], ["O", 0.1461, 0.1334, 0.5955], ["O", 0.2323, 0.6504, 0.7548], ["O", 0.3316, 0.5812, 0.3013], ["O", 0.0083, 0.8446, 0.3862], ["O", 0.2187, 0.8834, 0.5043], ["Sc", 0.0325, 0.4717, 0.3767], ["Sc", 0.573, 0.7105, 0.5053], ["O", 0.4812, 0.0821, 0.1268], ["O", 0.0619, 0.3696, 0.5334], ["O", 0.268, 0.2089, 0.0964], ["O", 0.8489, 0.1324, 0.7974], ["Sc", 0.5898, 0.524, 0.0012], ["O", 0.0197, 0.0893, 0.3413], ["Sc", 0.404, 0.5141, 0.4613], ["Sc", 0.0534, 0.992, 0.5065], ["Y", 0.1914, 0.7283, 0.3708], ["Sc", 0.9492, 0.9402, 0.2432], ["O", 0.9767, 0.6305, 0.723], ["O", 0.4415, 0.3238, 0.4097], ["O", 0.2132, 0.7777, 0.9914], ["O", 0.3195, 0.2797, 0.8251], ["Sc", 0.6109, 0.388, 0.2757], ["O", 0.7315, 0.6564, 0.6173], ["O", 0.2238, 0.9111, 0.7393], ["Y", 0.7163, 0.461, 0.5582], ["Y", 0.3683, 0.975, 0.4186], ["O", 0.2956, 0.4367, 0.5921]]}, "structure_after_r2scan": {"lattice_angstrom": [[11.054, 0.152, 0.139], [0.152, 10.814, 0.143], [0.139, 0.143, 11.175]], "sites_fractional": [["Y", 0.5242, 0.0018, 0.751], ["Y", 0.4393, 0.4252, 0.7434], ["O", 0.014, 0.2384, 0.0668], ["Sc", 0.113, 0.201, 0.222], ["Sc", 0.2956, 0.4728, 0.1804], ["O", 0.6925, 0.8841, 0.8065], ["Y", 0.7684, 0.8222, 0.9973], ["Sc", 0.3146, 0.777, 0.6436], ["O", 0.5828, 0.5785, 0.3683], ["O", 0.1052, 0.5971, 0.2428], ["Y", 0.4684, 0.7252, 0.233], ["O", 0.8969, 0.1138, 0.5537], ["Y", 0.7617, 0.6627, 0.2708], ["Sc", 0.6649, 0.9575, 0.4236], ["O", 0.6396, 0.772, 0.1446], ["O", 0.9621, 0.3333, 0.2814], ["O", 0.958, 0.5304, 0.0038], ["Y", 0.864, 0.3782, 0.1074], ["O", 0.9564, 0.8558, 0.9279], ["O", 0.2211, 0.4996, 0.0136], ["Sc", 0.5478, 0.2067, 0.5189], ["Sc", 0.4017, 0.2007, 0.247], ["Y", 0.8499, 0.2013, 0.3772], ["O", 0.056, 0.4031, 0.7889], ["O", 0.54, 0.0981, 0.3617], ["O", 0.4596, 0.3603, 0.1638], ["O", 0.7847, 0.0231, 0.3061], ["O", 0.429, 0.6074, 0.0799], ["Sc", 0.3146, 0.6366, 0.9364], ["O", 0.5565, 0.3739, 0.9064], ["Y", 0.0523, 0.6789, 0.0759], ["O", 0.5276, 0.8508, 0.3842], ["Sc", 0.7038, 0.2728, 0.815], ["O", 0.9562, 0.8864, 0.639], ["Sc", 0.8113, 0.0004, 0.6852], ["Sc", 0.1263, 0.5153, 0.6532], ["Y", 0.9874, 0.2419, 0.6846], ["Y", 0.448, 0.2069, 0.9686], ["O", 0.0956, 0.6128, 0.4981], ["Sc", 0.6668, 0.0834, 0.1723], ["O", 0.4736, 0.5988, 0.8498], ["O", 0.8246, 0.3855, 0.6994], ["Y", 0.9583, 0.0688, 0.9667], ["Y", 0.1529, 0.3203, 0.9405], ["Sc", 0.2506, 0.0903, 0.751], ["Y", 0.269, 0.9639, 0.0699], ["O", 0.6558, 0.0405, 0.586], ["O", 0.6966, 0.5007, 0.1594], ["O", 0.7451, 0.7891, 0.4287], ["O", 0.5999, 0.1318, 0.8644], ["O", 0.3712, 0.7018, 0.4877], ["O", 0.7241, 0.6225, 0.914], ["O", 0.2022, 0.3541, 0.2979], ["O", 0.7201, 0.2523, 0.2012], ["O", 0.3696, 0.0299, 0.8919], ["O", 0.4925, 0.8201, 0.6549], ["O", 0.8064, 0.3543, 0.9314], ["Y", 0.0702, 0.7961, 0.7852], ["Sc", 0.8901, 0.5003, 0.8385], ["O", 0.8946, 0.7709, 0.1637], ["O", 0.793, 0.0112, 0.0652], ["Y", 0.623, 0.7, 0.7655], ["O", 0.3144, 0.8616, 0.2436], ["O", 0.1009, 0.1442, 0.8429], ["O", 0.5276, 0.5491, 0.6024], ["O", 0.5887, 0.3107, 0.6618], ["Y", 0.9108, 0.7109, 0.5333], ["Y", 0.2424, 0.2691, 0.4883], ["O", 0.2689, 0.122, 0.344], ["O", 0.0785, 0.9912, 0.1214], ["O", 0.4007, 0.1098, 0.6015], ["O", 0.687, 0.3139, 0.4306], ["O", 0.865, 0.5463, 0.4123], ["O", 0.1445, 0.1297, 0.599], ["O", 0.2319, 0.6447, 0.7524], ["O", 0.3376, 0.5811, 0.3078], ["O", 0.0085, 0.842, 0.388], ["O", 0.2136, 0.8828, 0.5079], ["Sc", 0.0379, 0.4718, 0.3742], ["Sc", 0.5737, 0.7131, 0.5048], ["O", 0.4901, 0.0863, 0.1288], ["O", 0.0655, 0.3692, 0.5329], ["O", 0.266, 0.1948, 0.098], ["O", 0.8504, 0.1285, 0.7973], ["Sc", 0.5852, 0.5246, 0.0018], ["O", 0.0193, 0.0875, 0.3395], ["Sc", 0.4083, 0.5156, 0.4647], ["Sc", 0.0531, 0.9939, 0.5044], ["Y", 0.1927, 0.731, 0.3697], ["Sc", 0.9469, 0.9363, 0.2452], ["O", 0.9763, 0.6303, 0.7189], ["O", 0.4411, 0.3275, 0.4095], ["O", 0.2119, 0.7797, 0.9906], ["O", 0.3186, 0.281, 0.829], ["Sc", 0.6044, 0.3886, 0.2762], ["O", 0.7314, 0.6545, 0.6151], ["O", 0.2277, 0.9074, 0.7414], ["Y", 0.7152, 0.4589, 0.5586], ["Y", 0.3691, 0.9691, 0.4227], ["O", 0.2979, 0.4352, 0.5936]]}, "run_times": ["r²SCAN and HSE06 on the channel in our DFT code, 2 runs (3 to 12 atoms): 24 to 45 s each on 16 vCPUs (AMD EPYC, Intel Xeon).", "melt, quench and vibrations of the glass with PET-MAD, 6 runs (100 atoms): 1,968 to 2,043 s each on 4 vCPUs (AMD EPYC).", "r²SCAN relaxation of the glass in our DFT code, 6 runs (100 atoms): 74 to 296 s each on 16 vCPUs (AMD EPYC).", "levels of the glass in our DFT code, once with HSE06 and twice with dielectric-dependent PBE0, 6 runs (100 atoms): 212 to 437 s each on 16 vCPUs (AMD EPYC, Intel Xeon).", "melt and quench of the film with PET-MAD, 16 runs (132 atoms): 1,889 to 3,688 s each on 4 vCPUs (AMD EPYC).", "relaxation of the sheet on the film with PET-MAD and D3, 16 runs (168 atoms): 453 to 972 s each on 4 vCPUs (AMD EPYC).", "r²SCAN+rVV10 relaxation of the stack in our DFT code, 16 runs (168 atoms): 81 to 257 s each on 16 vCPUs (AMD EPYC, Intel Xeon)."]}